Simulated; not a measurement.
{"formula": "La3Mg2Al7", "space_group": "R-3m", "property": "Bader charges", "method": {"name": "r²SCAN, with Bader's analysis of the density", "program": "our DFT code", "known_error": "In our tests on over 100 crystals, our DFT code's and VASP's mean charges of an element differed by 0.01 e in the median, and by about 0.3 e at most, in perchlorates, where our DFT code's match a calculation with all the electrons."}, "notes": ["Sites are numbered by element in the order of the structure's list, and are given only where an element's atoms differ by 0.05 e or more.", "A Bader charge is not an oxidation state: in a salt it's usually smaller, and in an alloy it also counts how the atoms share the space.", "Our own script averages the atoms' charges, and gives any maximum of the density on a bond between two like atoms of a non-metal or metalloid to those atoms.", "Electrons between the atoms, as in an electride, count as an atom's unless the density has a maximum there."], "values": {"mean_charges_e": {"La": 1.11, "Mg": 1.4, "Al": -0.88}, "charges_of_unlike_sites_e": {"Al1": -0.25, "Al2": -0.98}, "mean_basin_volumes_Å3": {"La": 24.7, "Mg": 7.3, "Al": 25.1}}, "structure": {"cell": {"a": 5.774, "c": 27.456}, "sites": [["La", "3a", 0, 0, 0], ["La", "6c", 0, 0, 0.141], ["Mg", "6c", 0, 0, 0.3347], ["Al", "3b", 0, 0, 0.5], ["Al", "18h", 0.1644, 0.8356, 0.2485]], "relaxed_in": "r²SCAN", "starting_structure": "a calculated one from the Alexandria database"}, "ground_state": {"method": "r²SCAN", "program": "our DFT code", "energy_above_hull_meV_per_atom": 13, "magnetic_order": "none"}, "run_times": {"this_property": ["Our DFT code, r²SCAN single point with Bader charges (12 atoms, 392 k-points): 23 s on 4 vCPUs (AMD EPYC)."]}}